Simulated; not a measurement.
{"formula": "Cs3Nb2AsSe11", "space_group": "Cc", "property": "the band gap in LAK, TASK, mTASK or HLE17, semilocal stand-ins for a hybrid", "method": {"name": "a meta-GGA made for gaps, starting from the crystal as relaxed in r²SCAN+rVV10", "program": "VASP 6.6.1", "settings": {"functional": "HLE17"}, "run_in": "HLE17", "in_general": "Each meta-GGA is self-consistent on the ground state's structure and magnetic order, without spin–orbit coupling. Against measured gaps, our mean signed errors for s–p semiconductors and for insulators over 4.5 eV were: TASK +0.1 and −0.5 eV, mTASK +0.4 and +0.5, LAK −0.2 and −2.4, HLE17 −0.3 and −1.7, and r²SCAN −0.6 and −2.5. All were low for oxides with empty d shells, and TASK averaged −0.7 in oxides and fluorides. VASP gives the levels, and our own scripts find the band edges. Any check in GPAW calls Libxc through a wrapper of our own for LAK and HLE17, and makes some of its PAW files afresh.", "caveats": ["HLE17's authors scaled its exchange and correlation empirically, partly to match semiconductors' measured band gaps, and this crystal may have been among those used."]}, "values": {"band_gap_in_HLE17_in_eV": 1.45, "excess_of_the_least_direct_gap_over_the_band_gap_in_HLE17_in_eV": 0.05}, "structure": {"cell": {"a": 15.275, "b": 13.748, "c": 10.223, "beta": 98.51}, "sites": [["Cs", "4a", 0, 0.0682, 0], ["Cs", "4a", 0.1064, 0.4217, 0.7595], ["Cs", "4a", 0.2501, 0.0761, 0.6695], ["Nb", "4a", 0.1967, 0.2325, 0.2742], ["Nb", "4a", 0.3784, 0.2998, 0.0877], ["As", "4a", 0.4628, 0.1658, 0.8279], ["Se", "4a", 0.0268, 0.1659, 0.6712], ["Se", "4a", 0.0874, 0.31, 0.0856], ["Se", "4a", 0.1132, 0.3379, 0.4324], ["Se", "4a", 0.1305, 0.0868, 0.3299], ["Se", "4a", 0.2024, 0.2122, 0.0195], ["Se", "4a", 0.2929, 0.4608, 0.029], ["Se", "4a", 0.3005, 0.4055, 0.2478], ["Se", "4a", 0.3229, 0.2586, 0.4736], ["Se", "4a", 0.3638, 0.1716, 0.2918], ["Se", "4a", 0.3907, 0.1115, 0.013], ["Se", "4a", 0.3954, 0.3221, 0.8352]], "relaxed_in": "r²SCAN+rVV10", "starting_structure": "a measured one from the Crystallography Open Database"}, "notes_on_the_results": {"notes": ["Band gap in HLE17, by VASP, on the structure that r²SCAN+rVV10 gave: 1.45 eV, indirect, from Γ to a point near k = (0.83, 0, −0.5). The least direct gap is 1.50 eV, at a point near k = (0.24, 0, 0.27). Here k is in the reciprocal axes of the conventional cell.", "Band gap in r²SCAN+rVV10 itself, by our DFT code in the ground state: 1.41 eV, indirect, from Γ to a point near k = (0.89, 0, −0.56)."]}, "run_times": {"this_calculation": ["VASP, HLE17 ground state and band-edge search (34 atoms, 12 k-points): 32 min on 16 vCPUs (Intel Xeon)."]}}